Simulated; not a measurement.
{"formula": "WCrRhIr", "space_group": "Pmmm", "property": "plasma frequency and Fermi velocity", "method": {"name": "r²SCAN", "program": "The DFT code and BoltzTraP2 26.3.1", "known_error": "In our tests on 28 metals, its plasma frequencies missed the measured ones by 13% in the median and were mostly too high, most of all in the magnets Fe and FeSn, at 1.7 and 2.6 times the measured."}, "notes": ["BoltzTraP2 interpolated the bands from 280 irreducible k-points. The sums over the Fermi surface are at 300 K, without spin–orbit coupling. The plasma frequency is Drude's, unscreened. All electrons are taken to have one mean free path λ, which isn't calculated. Correlations that make electrons heavier are left out.", "These are the figures of the magnetic order that is given, and can change much with that order.", "The remaining notes are on the crystal's structure and ground state.", "r²SCAN puts the magnetic metals Cr, Fe and Co too low in energy beside many of their compounds, so one that has been made can seem unstable, most of all where that element is among its competing phases.", "r²SCAN can give a metal moments that are too large, or that the real one lacks, and can choose the wrong order."], "values": {"plasma_frequency_eV": 5.08, "rms_fermi_velocity_1e5_m_per_s": 5.5, "resistivity_times_mean_free_path_1e-16_ohm_m2": 11.8, "lowest_plasma_frequency_eV": 4.64, "highest_plasma_frequency_eV": 5.6, "resistivity_times_mean_free_path_along_best_axis_1e-16_ohm_m2": 10.0, "resistivity_times_mean_free_path_along_worst_axis_1e-16_ohm_m2": 13.9}, "structure": {"cell": {"a": 3.781, "b": 3.83, "c": 3.863}, "sites": [["W", "1a", 0, 0, 0], ["Cr", "1g", 0, 0.5, 0.5], ["Rh", "1d", 0.5, 0, 0.5], ["Ir", "1f", 0.5, 0.5, 0]], "relaxed_in": "r²SCAN", "starting_structure": "a calculated one from the Alexandria database"}, "ground_state": {"method": "r²SCAN", "program": "dft", "energy_above_hull_meV_per_atom": 65, "magnetic_order": "antiferromagnetic"}, "notes_on_the_results": {"notes": ["The plasma frequency is 5.60 eV along a, 4.96 along b and 4.64 along c, with a root mean square of 5.08. On their own k-mesh, these sums have 0.46 states per eV and atom at the Fermi level.", "The resistivity times λ is 10.0 × 10⁻¹⁶ Ω m² along a, 12.0 along b and 13.9 along c, with a harmonic mean of 11.8."]}, "run_times": {"this_property": ["r²SCAN single point with band energies, 3 runs (8 atoms, 9×9×9 k-mesh, spin-polarised): from 22 s (bands at 280 k-points) to 47 s (bands at 320 k-points) on 16 vCPUs, summing to 96 s.", "BoltzTraP2, band interpolation and Boltzmann transport, 2 runs (8 atoms): 19 s (20 bands, 125 irreducible k-points) and 22 s (24 bands, 280 irreducible k-points) on 4 vCPUs (AMD EPYC).", "Together these used 28 vCPU-minutes."]}}